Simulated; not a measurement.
{"formula": "Sc4BiSb3", "space_group": "I4/mmm", "property": "pair of antisites", "of": {"defect": "Bi and Sb on each other's sites", "charge": 0}, "method": {"name": "r²SCAN+rVV10 supercell, relaxed in a fixed cell", "program": "dft", "known_error": "It wasn't checked against measurement; in our tests larger cells changed it by up to 0.52 eV, and may change it by more where the two atoms aren't neighbours or leave their sites."}, "notes": ["Two nearby atoms of unlike elements, from among Bi, Sb and Sc, were exchanged in a supercell of 48 atoms that repeats every 11.0 Å, and all atoms were relaxed in the fixed cell.", "An element's sites are numbered in the order in which the structure lists them.", "The values leave out spin–orbit coupling."], "values": {"energy_to_exchange_two_nearby_atoms_eV": -0.03}, "structure": {"cell": {"a": 5.892, "c": 11.774}, "sites": [["Sc", "4c", 0, 0.5, 0], ["Sc", "4e", 0, 0, 0.2529], ["Bi", "2a", 0, 0, 0], ["Sb", "2b", 0, 0, 0.5], ["Sb", "4d", 0, 0.5, 0.25]], "relaxed_in": "r²SCAN+rVV10", "starting_structure": "a calculated one from the Alexandria database"}, "ground_state": {"method": "r²SCAN+rVV10", "program": "dft", "energy_above_hull_meV_per_atom": 5, "magnetic_order": "none"}, "notes_on_the_results": {"notes": ["The cheapest pair that stays exchanged is Bi–Sb2 (4.16 Å), whose exchange takes −0.03 eV. Since that is below zero, the crystal is lower with some atoms exchanged than in this order.", "The mean distance to the atoms that were nearest to each site goes from 2.96 to 2.92 Å with Sb on Bi's site (6 Sc) and from 2.95 to 2.98 Å with Bi on Sb2's site (6 Sc).", "A learned potential (PET-OMat) gave DFT its first guesses, and found no other low minimum by pushing the atoms around this pair, leaving aside any in which it goes back. Also relaxed: Bi–Sb1 (4.17 Å), 0.02 eV higher; Bi–Sc2 (5.08 Å) from its first guess, 7.09 eV higher; Bi–Sc2 (5.08 Å) from a pushed guess, 7.11 eV higher; Sb2–Sc1 (5.10 Å), 7.56 eV higher; Sb2–Sc2 (6.59 Å), 7.62 eV higher; another Sb2–Sc2 (6.59 Å), 7.65 eV higher; Bi–Sc1 (6.58 Å), 7.68 eV higher; Sb2–Sc2 (6.55 Å), 7.71 eV higher; Sb1–Sc2 (5.12 Å), 7.71 eV higher; Sb1–Sc1 (6.58 Å), 7.76 eV higher. Part of that comparison is only on the relaxation's coarser k-points. Bi–Sc1 (2.95 Å), Bi–Sc2 (2.98 Å), Sb1–Sc1 (2.95 Å), Sb2–Sc1 (2.94 Å), Sb2–Sc2 (2.95 Å) and Sb1–Sc2 (2.91 Å) don't count, since on relaxing one of the two atoms goes back to its own site."]}, "run_times": {"this_property": ["The learned potential PET-OMat, relaxations of a supercell with an antisite pair, 2 runs (48 atoms, 8 defect positions): 39 to 61 s each on 16 vCPUs.", "r²SCAN+rVV10 relaxation in a fixed cell, 34 runs (48 atoms, 12 k-points): from 32 s (4 steps) to 5.2 min (13 steps) on 16 vCPUs, summing to 72 min.", "r²SCAN+rVV10 single point, 41 runs: from 26 s (8 atoms, 840 k-points) to 15 min (48 atoms, 140 k-points, spin-polarised) on 16 vCPUs, summing to 92 min.", "r²SCAN+rVV10 single point (8 atoms, 72 k-points): 17 s on 4 vCPUs (AMD EPYC).", "Together these used 44 vCPU-hours.", "Its runs, timed or not, include those on the perfect crystal."]}}